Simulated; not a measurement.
{"formula": "In2Ti6Si2O(PO4)12", "space_group": "R-3", "property": "band gap under pressure", "method": {"name": "r²SCAN, from cells of slightly less and more volume with the shape and atoms relaxed, at 0 K", "program": "dft", "known_error": "In our tests of r²SCAN on nine mostly stiff crystals without moments, the gap's dE/d ln V was on average 1.0 eV from the measured one and its dE/dP 7 meV per GPa, though a soft crystal's error per GPa can be many times that."}, "notes": ["The remaining notes are on the crystal's structure and ground state.", "In a wide-gap oxide of Ti, V, Nb, Ta, Mo or W, the gap in r²SCAN is typically 0 to 15% below the measured edge of absorption, by our tests."], "caution": "Some of these results are doubtful; see the notes after them.", "structure": {"cell": {"a": 8.499, "c": 44.765}, "sites": [["In", "6c", 0, 0, 0.3271], ["Ti", "6c", 0, 0, 0.1563], ["Ti", "6c", 0, 0, 0.2563], ["Ti", "6c", 0, 0, 0.4305], ["Si", "6c", 0, 0, 0.0357], ["P", "18f", 0.0013, 0.2859, 0.7928], ["P", "18f", 0.0008, 0.295, 0.6226], ["O", "3a", 0, 0, 0], ["O", "18f", 0.0005, 0.187, 0.4531], ["O", "18f", 0.0038, 0.1881, 0.5962], ["O", "18f", 0.0167, 0.184, 0.951], ["O", "18f", 0.0316, 0.2016, 0.7637], ["O", "18f", 0.0387, 0.1909, 0.2903], ["O", "18f", 0.0399, 0.2371, 0.6524], ["O", "18f", 0.0578, 0.8479, 0.8675], ["O", "18f", 0.061, 0.8531, 0.1823]], "relaxed_in": "r²SCAN", "starting_structure": "a calculated one from the Materials Project"}, "values": {"gap_slope_with_pressure_meV_per_GPa": null, "gap_slope_with_log_volume_eV": null, "least_direct_gap_slope_with_log_volume_eV": null, "hydrostatic_bulk_modulus_GPa": 79.2}, "ground_state": {"method": "r²SCAN", "program": "dft", "energy_above_hull_meV_per_atom": 0, "band_gap_eV": 3.2, "magnetic_order": "none"}, "notes_on_the_results": {"notes": ["With 2% less and more volume (steps of 0.02 in ln V), and the shape and atoms relaxed, the pressure changes by +1.50 and −1.67 GPa, which is a bulk modulus of 79.2 GPa. Each 1% of volume changes a by 0.30% and c by 0.39%.", "The r²SCAN gap changes by +63 meV when squeezed and by −110 meV when stretched. Those make no single slope. The squeezed side alone gives a dE/d ln V of −3.16 eV and the stretched side −5.52, and neither counts as a result.", "The least direct gap changes by +65 meV when squeezed and by −110 meV when stretched. Those make no single slope. The squeezed side alone gives a dE/d ln V of −3.24 eV and the stretched side −5.49, and neither counts as a result."]}, "run_times": {"this_property": ["r²SCAN relaxation in a fixed cell, 7 runs (71 atoms, 49 k-points): from 37 s to 2.1 min (both of those: 8 steps) on 16 vCPUs, summing to 8.2 min.", "r²SCAN single point with band energies, 3 runs (71 atoms, 16 k-points): from 29 s (bands at 30 k-points) to 47 s (bands at 31 k-points) on 16 vCPUs (Intel Xeon), summing to 1.9 min.", "Together these used 2.7 vCPU-hours."]}}